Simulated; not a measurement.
{"formula": "KLiBiCl5", "space_group": "C2/c", "property": "Bader charges", "method": {"name": "r²SCAN+rVV10, with Bader's analysis of the density", "program": "our DFT code", "known_error": "In our tests on over 100 crystals, our DFT code's and VASP's mean charges of an element differed by 0.01 e in the median, and by about 0.3 e at most, in perchlorates, where our DFT code's match a calculation with all the electrons."}, "notes": ["Sites are numbered by element in the order of the structure's list, and are given only where an element's atoms differ by 0.05 e or more.", "A Bader charge is not an oxidation state: in a salt it's usually smaller, and in an alloy it also counts how the atoms share the space.", "Our own script averages the atoms' charges, and gives any maximum of the density on a bond between two like atoms of a non-metal or metalloid to those atoms.", "The values leave out spin–orbit coupling.", "The remaining notes are on the crystal's structure and ground state.", "Without spin–orbit coupling, the gap in r²SCAN+rVV10 of a compound of Pb, Bi or Po can be far wider than the real one, as it is in PbTe and Bi₂Te₃.", "With spin–orbit coupling a gap in r²SCAN+rVV10 is usually too narrow, so it needn't be nearer the real one than the gap without."], "values": {"mean_charges_e": {"K": 0.88, "Li": 0.9, "Bi": 1.78, "Cl": -0.71}, "charges_of_unlike_sites_e": {"Cl1": -0.63, "Cl2": -0.73, "Cl3": -0.73}, "mean_basin_volumes_Å3": {"K": 22.5, "Li": 3.7, "Bi": 20.2, "Cl": 36.0}}, "structure": {"cell": {"a": 8.552, "b": 11.908, "c": 9.695, "beta": 111.55}, "sites": [["K", "4e", 0, 0.3636, 0.25], ["Li", "4e", 0, 0.6884, 0.25], ["Bi", "4a", 0, 0, 0], ["Cl", "4e", 0, 0.1016, 0.25], ["Cl", "8f", 0.1268, 0.1999, 0.6234], ["Cl", "8f", 0.1801, 0.4297, 0.9453]], "relaxed_in": "r²SCAN+rVV10", "starting_structure": "a calculated one from the Alexandria database"}, "ground_state": {"method": "r²SCAN+rVV10", "program": "our DFT code", "energy_above_hull_meV_per_atom": 42, "magnetic_order": "none"}, "run_times": {"this_property": ["Our DFT code, r²SCAN+rVV10 single point with Bader charges (16 atoms, 100 k-points): 11 s on 16 vCPUs (Intel Xeon)."]}}